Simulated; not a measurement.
{"formula": "Be3(AsO4)2·2H2O", "space_group": "C2/c", "property": "electronic permittivity and Born charges", "method": {"name": "HSE06 perturbation theory, with the ions held, on the structure from r²SCAN", "program": "dft", "known_error": "In our tests of HSE06 on 19 crystals without moments, the electronic permittivity was typically 2% from the measured one, and at worst 35% too low, but no tested crystal was molecular or hydrogen-bonded."}, "notes": ["The indices and the reflectance, at normal incidence, hold well below the gap and above the vibrations, and the polarisability is by Clausius and Mossotti's relation. A single permittivity is a mean over directions, and the single index and the reflectance follow from the mean electronic permittivity. The principal indices are listed lowest first, and the birefringence is their spread.", "Tensors have x along a and y in the plane of a and b, and a Born tensor is that of the atom at its site's listed position, with a row for each direction of the field. An element's sites are numbered in the structure's order.", "The structure's stability wasn't tested in HSE06.", "The remaining notes are on the crystal's structure and ground state.", "The gap in r²SCAN is typically 20 to 30% too narrow, by our tests."], "structure": {"cell": {"a": 16.351, "b": 4.655, "c": 9.877, "beta": 93.78}, "sites": [["Be", "4e", 0, 0.1916, 0.25], ["Be", "8f", 0.2472, 0.0543, 0.1611], ["H", "8f", 0.0647, 0.3983, 0.6909], ["H", "8f", 0.0935, 0.3316, 0.1052], ["As", "8f", 0.1545, 0.0522, 0.4018], ["O", "8f", 0.0479, 0.418, 0.1519], ["O", "8f", 0.0609, 0.0224, 0.8337], ["O", "8f", 0.1645, 0.0751, 0.0606], ["O", "8f", 0.1764, 0.4024, 0.3995], ["O", "8f", 0.2244, 0.1108, 0.8021]], "relaxed_in": "r²SCAN", "starting_structure": "a measured one from the Crystallography Open Database"}, "values": {"electronic_permittivity": 2.55, "refractive_index": 1.6, "principal_refractive_indices": [1.592, 1.599, 1.604], "birefringence": 0.012, "reflectance_below_the_gap": 0.053, "electronic_polarisability_Å3_per_formula_unit": 15.3, "electronic_permittivity_tensor": [[2.54, 0, 0], [0, 2.57, 0], [0, 0, 2.55]], "born_charges_e": [{"site": "Be1", "mean": 1.92, "tensor": [[2.41, 0, 0.42], [0, 1.69, 0], [0.18, 0, 1.67]]}, {"site": "Be2", "mean": 1.93, "tensor": [[1.77, 0.23, -0.13], [-0.25, 1.98, 0.23], [0.27, -0.25, 2.04]]}, {"site": "H1", "mean": 0.53, "tensor": [[0.39, 0, 0.07], [0.04, 0.7, -0.1], [0.03, -0.11, 0.5]]}, {"site": "H2", "mean": 0.69, "tensor": [[0.79, -0.4, -0.26], [-0.4, 0.66, 0.14], [-0.38, 0.28, 0.63]]}, {"site": "As", "mean": 3.46, "tensor": [[3.37, 0.16, 0.07], [0.01, 3.48, 0.01], [0.14, -0.12, 3.53]]}, {"site": "O1", "mean": -1.06, "tensor": [[-1.07, 0.05, 0.24], [0.14, -1.1, 0.04], [0.29, -0.02, -1.0]]}, {"site": "O2", "mean": -1.56, "tensor": [[-2.06, -0.19, -0.65], [-0.1, -1.25, -0.04], [-0.5, -0.11, -1.36]]}, {"site": "O3", "mean": -1.64, "tensor": [[-1.47, 0.18, -0.18], [0.17, -1.3, -0.3], [-0.37, -0.35, -2.16]]}, {"site": "O4", "mean": -1.57, "tensor": [[-1.46, -0.43, 0.13], [-0.64, -2.07, 0.19], [0.04, 0.06, -1.17]]}, {"site": "O5", "mean": -1.75, "tensor": [[-1.47, -0.33, 0.49], [-0.4, -1.94, 0.01], [0.39, -0.16, -1.85]]}]}, "ground_state": {"method": "r²SCAN", "program": "dft", "energy_above_hull_meV_per_atom": 0, "magnetic_order": "none"}, "run_times": {"this_property": ["HSE06 single point (38 atoms, 10 k-points): 20 s on 16 vCPUs (Intel Xeon).", "HSE06 DFPT permittivity and Born charges with their ground state (38 atoms, 10 k-points, further k-points of its own for the field's response): 3.6 min on 16 vCPUs (Intel Xeon).", "Together these used 63 vCPU-minutes."]}}